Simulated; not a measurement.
{"formula": "LaMg2Ni9", "space_group": "R-3m", "property": "surface energy and work function", "of": {"face": "(0 0 0 1)", "terminations": ["LaNi2, with 3 Ni at 2.01 Å beneath it as cut", "3 Ni, with Mg at 1.41 Å beneath it as cut"]}, "method": {"name": "r²SCAN on a slab", "program": "dft", "known_error": "In our r²SCAN tests on four faces of Fe and Ni, work functions were 0.25 to 1.0 eV too low, and Fe's mean surface energy matched measurement; other magnets' are untested."}, "notes": ["The slab was started in the crystal's magnetic order, and no other was tried at the face.", "The surface stress is rough: in our test on one face of a metal, it went from 0.8 to 1.9 N/m with the mesh and the thickness.", "The moments are sizes, for each element's outermost atoms, however deep those lie. Each is within a sphere whose radius is about 0.4 of its atom's shortest bond, so a change in that bond at the face changes the value by that alone.", "The cut breaks 29.3 La–Ni (3.15 Å), 29.3 Ni–Ni (2.45 Å) and 4.9 La–Mg (3.41 Å) bonds per nm², for the two new faces together.", "The slab's two sides differ, so its energy and stress are their means, and any pair of numbers is in the order of the terminations.", "The slab is bare and stoichiometric. A learned potential (PET-OMat) chose its cut and starting positions, from which r²SCAN relaxed it, with its middle held. A reconstruction may have been missed, and no other thickness was tried."], "caution": "The crystal's structure or ground state is in some doubt; see the notes after the results.", "structure": {"cell": {"a": 4.866, "c": 23.522}, "sites": [["La", "3a", 0, 0, 0], ["Mg", "6c", 0, 0, 0.1451], ["Ni", "3b", 0, 0, 0.5], ["Ni", "6c", 0, 0, 0.3337], ["Ni", "18h", 0.1652, 0.8348, 0.248]], "relaxed_in": "r²SCAN", "starting_structure": "a measured one from the Crystallography Open Database", "slab": {"atoms": 24, "thickness_A": 15.7, "surface_cell": {"a": 4.87, "b": 4.87, "gamma": 120.0}}}, "values": {"mean_surface_energy_J_per_m2": 1.89, "work_function_eV": [3.28, 4.76], "mean_tensile_surface_stress_averaged_over_directions_N_per_m": 2.6, "outer_atoms_move_out_from_slab_middle_A": [{"Ni": -0.1, "La": 0.25}, {"Ni": -0.07}], "moment_within_spheres_of_topmost_atoms_μB": [{"Ni": 0.22}, {"Ni": 0.56}], "their_moment_within_spheres_in_the_crystal_μB": [{"Ni": 0.39}, {"Ni": 0.45}]}, "ground_state": {"method": "r²SCAN", "program": "dft", "energy_above_hull_meV_per_atom": 8, "magnetic_order": "ferromagnetic"}, "notes_on_the_results": {"notes": ["Another cut of this face gives 1.89 J/m².", "The remaining notes are on the crystal's structure and ground state.", "DFT often gives a metal weak moments that the real one lacks, so this one's may not be real."]}, "run_times": {"this_property": ["The learned potential PET-OMat, first guess at the structure, which DFT may not use (12 atoms): 11 s on 4 vCPUs (AMD EPYC).", "The learned potential PET-OMat, screening and relaxations of candidate slabs, 4 runs (at most 96 atoms): from 51 s (1 face) to 3.2 min (12 faces) on 16 vCPUs, summing to 6.3 min.", "r²SCAN relaxation in a fixed cell, 5 runs (spin-polarised, cell with vacuum): from 52 s (24 atoms, 64 k-points, 4 steps) to 9.6 min (72 atoms, 24 k-points, 6 steps) on 16 vCPUs (Intel Xeon), summing to 23 min.", "r²SCAN single point, 8 runs (spin-polarised): from 79 s (24 atoms, 144 k-points, cell with vacuum) to 13 min (72 atoms, 48 k-points, cell with vacuum) on 16 vCPUs, summing to 42 min.", "r²SCAN single point, 2 runs (12 atoms, spin-polarised): 3.6 min (1,344 k-points) and 4.2 min (1,296 k-points) on 4 vCPUs.", "Together these used 20 vCPU-hours.", "These runs were for 5 cuts of its faces together."]}}